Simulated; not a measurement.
{"formula": "ScRu", "space_group": "Pm-3m", "property": "relaxed structure and ground state", "method": {"name": "optB88-vdW", "program": "VASP 6.6.1", "in_general": "The crystal is relaxed with density functional theory in VASP, a plane-wave PAW code, using optB88-vdW, a nonlocal van der Waals functional, with spin. DFT starts from a learned potential's guess (PET-MAD or PET-OMat) where that lies near the starting structure, and from the starting structure too where the guess goes far. A few collinear magnetic orders are tried wherever a moment survives, and the relaxation keeps the starting symmetry unless such an order lowers it. All this is at 0 K, for perfectly ordered crystals, without zero-point energy, spin–orbit coupling or a Hubbard U. VASP gives the energies, forces and stresses, and our own optimiser moves the atoms and the cell, with the stress corrected for the finite cutoff."}, "values": {"volume_Å3_per_atom": 16.36, "density_g_per_cm3": 7.41, "formation_energy_eV_per_atom": -0.606, "band_gap_eV": 0.0, "magnetic_order": "none"}, "structure": {"cell": {"a": 3.198}, "sites": [["Sc", "1a", 0, 0, 0], ["Ru", "1b", 0.5, 0.5, 0.5]], "relaxed_in": "optB88-vdW", "starting_structure": "a measured one from the Crystallography Open Database", "before_relaxation": {"space_group": "Pm-3m", "cell": {"a": 3.203}, "sites": [["Sc", "1a", 0, 0, 0], ["Ru", "1b", 0.5, 0.5, 0.5]]}}, "measured": ["Measured at an unlisted temperature: a = 3.203 Å (Transactions of the Metallurgical Society of AIME 224, 1082, 1962; COD 1523180). The relaxed volume is 0.5% smaller."], "notes_on_the_results": {"notes": ["Relaxed ScRu: space group Pm-3m, 2 atoms in the primitive cell, 16.36 Å³ per atom, 7.41 g/cm³", "Neighbours: Sc has 8 Ru at 2.77 Å and 6 Sc at 3.20 Å. Ru has 8 Sc at 2.77 Å and 6 Ru at 3.20 Å.", "Formation energy: −0.606 eV per atom, from hcp Sc (space group P6_3/mmc) and hcp Ru (space group P6_3/mmc).", "Magnetism: no moments. No lower state came from starting with parallel or opposed spins.", "Band gap (optB88-vdW): none, so it is a metal. The density of states at the Fermi level, averaged over about 0.1 eV, is 0.86 per eV per atom."]}, "run_times": {"this_calculation": ["VASP, optB88-vdW single point, 9 runs (light settings): from 13 s (2 atoms, 128 k-points, spin-polarised) to 72 s (4 atoms, 686 k-points, spin-polarised) on 16 vCPUs, summing to 4.4 min.", "The learned potential PET-OMat, finite-difference Hessian to precondition DFT's relaxation, 2 runs (2 atoms): 12 s each on 4 vCPUs (AMD EPYC).", "VASP, optB88-vdW relaxation, 2 runs (2 atoms, 3 steps): 40 s (1,372 k-points) and 59 s (3,456 k-points) on 16 vCPUs (Intel Xeon).", "VASP, optB88-vdW single point with band energies (2 atoms, 1,372 k-points, bands at 140 k-points): 24 s on 16 vCPUs (AMD EPYC).", "Together these used 1.8 vCPU-hours."]}}